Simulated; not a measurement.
{"material": "amorphous Hf₀.₉Sc₀.₁O₁.₉₅ on 4H-SiC", "family": "amorphous insulators on GaN and silicon carbide", "design": {"channel": "4H-SiC", "host": "Hf", "guest": "Sc", "share": 0.1, "nitrogen": 0}, "what": "one periodic stack of amorphous Hf₀.₉Sc₀.₁O₁.₉₅ and 4H-SiC(0001), with two interfaces", "formula": "Hf32Sc4C120H24O82Si120", "method": "Quenched from the melt with the learned potential PET-MAD, and partly relaxed in r²SCAN with the channel's inner planes held. The barriers use this stack's line-up, HSE06 edges for the channel, and dielectric-dependent PBE0 edges for the vibrating glass. The channel is two mirrored halves, whose backs are capped with hydrogen and face each other across a gap.", "check_against_measurements": {"summary": "Barriers for holes were compared with 18 photoemission values from three groups, mostly of simple oxides on GaN. A change of insulator within one group's values was 0.63 eV off, against 1.03 eV for predicting no change, but among the metal oxides alone it was hardly better than predicting no change. Barriers for electrons failed the same check (1.6 eV off, no better than no change), and oxynitrides, the interface's own dipole and the other properties are unchecked.", "properties": {"barrier for holes": {"bar": "missed, with an error in a change of 0.63 eV, where 0.5 was allowed and predicting no change gives 1.03", "least_change_taken_as_resolved": "0.65 eV"}}, "failed": {"barrier for electrons": "an error in a change of 1.63 eV, against a bar of 0.50 and 1.60 for predicting no change"}}, "known_limit": "Against 12 measured cases on GaN and SiC, ten of this method's conduction edges were within about 0.8 eV, as often high as low. MgO's was about 3 eV too low, and that of an oxide of Al and Ti 1.5 eV too high. So a change in the barrier for electrons between insulators was no better than predicting none.", "caveats": ["By our own rule, a cell is partly crystallised if its cations' strongest Bragg peak is over half a perfect crystal's. Glassy ones have 0.15 to 0.4 of it, and some lie between.", "The hybrid's gaps of these glasses can miss those of real films by about 2 eV either way. Silica's is 9.9 eV against a measured 8.9 (Afanas'ev and Stesmans, 2000), and MgO's barriers on GaN are 2.3 eV for holes and 0.1 for electrons, against a measured 1.2 and 2.8 (Supardan and colleagues, 2019)."], "against_photoemission": "This very pair wasn't compared. In the check's HfO₂ on 4H-SiC, the insulator's conduction edge over the channel's valence edge is 0.23 eV above one group's measured value, and the barrier for holes is 0.57 eV above one group's measured value. This design may miss by another amount.", "quench_ps": 13.8, "partly_crystallised": false, "strongest_bragg_peak_of_the_cations": 0.444, "barriers_ev": {"electrons": 0.801, "holes": 2.121}, "r2scan_gap_at_one_k_point_ev": 2.967, "largest_force_left_ev_angstrom": 0.16, "structure_from_learned_potential": {"lattice_angstrom": [[9.228, 5.328, 0.0], [-9.228, 5.328, 0.0], [0.0, 0.0, 46.729]], "sites_fractional": [["Si", 0.0016, 0.5007, 0.5862], ["Si", 0.1659, 0.8347, 0.5875], ["Si", 0.9975, 0.0066, 0.5883], ["Si", 0.1698, 0.335, 0.5861], ["Si", 0.335, 0.6695, 0.587], ["Si", 0.3316, 0.1681, 0.5862], ["Si", 0.5014, 0.5012, 0.5863], ["Si", 0.6669, 0.8352, 0.5869], ["Si", 0.4969, 0.0009, 0.5876], ["Si", 0.6656, 0.3349, 0.5847], ["Si", 0.8347, 0.6682, 0.5865], ["Si", 0.8289, 0.1696, 0.586], ["C", 0.1679, 0.669, 0.5735], ["C", 0.3314, 0.0006, 0.5736], ["C", 0.1654, 0.1676, 0.573], ["C", 0.3352, 0.5035, 0.5732], ["C", 0.4997, 0.8354, 0.5736], ["C", 0.4984, 0.3347, 0.5725], ["C", 0.6676, 0.6681, 0.5733], ["C", 0.8312, 0.0025, 0.5733], ["C", 0.6624, 0.166, 0.5726], ["C", 0.8355, 0.5018, 0.5727], ["C", 0.0009, 0.8386, 0.5744], ["C", 0.0008, 0.3341, 0.5733], ["Si", 0.167, 0.6672, 0.5328], ["Si", 0.3328, 0.9998, 0.5329], ["Si", 0.166, 0.1664, 0.5327], ["Si", 0.3337, 0.5008, 0.5327], ["Si", 0.4999, 0.8337, 0.5329], ["Si", 0.4994, 0.3336, 0.5324], ["Si", 0.6668, 0.6669, 0.5328], ["Si", 0.833, 0.0003, 0.5329], ["Si", 0.6655, 0.1658, 0.5325], ["Si", 0.834, 0.5005, 0.5325], ["Si", 0.0005, 0.8348, 0.5333], ["Si", 0.0001, 0.3333, 0.5327], ["C", 0.1667, 0.5, 0.5192], ["C", 0.3333, 0.8333, 0.5192], ["C", 0.1667, 1.0, 0.5192], ["C", 0.3333, 0.3333, 0.5192], ["C", 0.5, 0.6667, 0.5192], ["C", 0.5, 0.1667, 0.5192], ["C", 0.6667, 0.5, 0.5192], ["C", 0.8333, 0.8333, 0.5192], ["C", 0.6667, 1.0, 0.5192], ["C", 0.8333, 0.3333, 0.5192], ["C", 0.0, 0.6667, 0.5192], ["C", 0.0, 0.1667, 0.5192], ["Si", 0.1667, 0.5, 0.4787], ["Si", 0.3333, 0.8333, 0.4787], ["Si", 0.1667, 1.0, 0.4787], ["Si", 0.3333, 0.3333, 0.4787], ["Si", 0.5, 0.6667, 0.4787], ["Si", 0.5, 0.1667, 0.4787], ["Si", 0.6667, 0.5, 0.4787], ["Si", 0.8333, 0.8333, 0.4787], ["Si", 0.6667, 1.0, 0.4787], ["Si", 0.8333, 0.3333, 0.4787], ["Si", 0.0, 0.6667, 0.4787], ["Si", 0.0, 0.1667, 0.4787], ["C", 0.1667, 0.6667, 0.4652], ["C", 0.3333, 0.0, 0.4652], ["C", 0.1667, 0.1667, 0.4652], ["C", 0.3333, 0.5, 0.4652], ["C", 0.5, 0.8333, 0.4652], ["C", 0.5, 0.3333, 0.4652], ["C", 0.6667, 0.6667, 0.4652], ["C", 0.8333, 0.0, 0.4652], ["C", 0.6667, 0.1667, 0.4652], ["C", 0.8333, 0.5, 0.4652], ["C", 0.0, 0.8333, 0.4652], ["C", 0.0, 0.3333, 0.4652], ["Si", 0.1667, 0.6667, 0.4248], ["Si", 0.3333, 0.0, 0.4248], ["Si", 0.1667, 0.1667, 0.4248], ["Si", 0.3333, 0.5, 0.4248], ["Si", 0.5, 0.8333, 0.4248], ["Si", 0.5, 0.3333, 0.4248], ["Si", 0.6667, 0.6667, 0.4248], ["Si", 0.8333, 0.0, 0.4248], ["Si", 0.6667, 0.1667, 0.4248], ["Si", 0.8333, 0.5, 0.4248], ["Si", 0.0, 0.8333, 0.4248], ["Si", 0.0, 0.3333, 0.4248], ["C", 1.0, 0.5, 0.4115], ["C", 0.1667, 0.8333, 0.4115], ["C", 0.0, 0.0, 0.4115], ["C", 0.1667, 0.3333, 0.4115], ["C", 0.3333, 0.6667, 0.4115], ["C", 0.3333, 0.1667, 0.4115], ["C", 0.5, 0.5, 0.4115], ["C", 0.6667, 0.8333, 0.4115], ["C", 0.5, 1.0, 0.4115], ["C", 0.6667, 0.3333, 0.4115], ["C", 0.8333, 0.6667, 0.4115], ["C", 0.8333, 0.1667, 0.4115], ["Si", 1.0, 0.5, 0.3709], ["Si", 0.1667, 0.8333, 0.3709], ["Si", 0.0, 0.0, 0.3709], ["Si", 0.1667, 0.3333, 0.3709], ["Si", 0.3333, 0.6667, 0.3709], ["Si", 0.3333, 0.1667, 0.3709], ["Si", 0.5, 0.5, 0.3709], ["Si", 0.6667, 0.8333, 0.3709], ["Si", 0.5, 1.0, 0.3709], ["Si", 0.6667, 0.3333, 0.3709], ["Si", 0.8333, 0.6667, 0.3709], ["Si", 0.8333, 0.1667, 0.3709], ["C", 0.1667, 0.6667, 0.3574], ["C", 0.3333, 0.0, 0.3574], ["C", 0.1667, 0.1667, 0.3574], ["C", 0.3333, 0.5, 0.3574], ["C", 0.5, 0.8333, 0.3574], ["C", 0.5, 0.3333, 0.3574], ["C", 0.6667, 0.6667, 0.3574], ["C", 0.8333, 0.0, 0.3574], ["C", 0.6667, 0.1667, 0.3574], ["C", 0.8333, 0.5, 0.3574], ["C", 0.0, 0.8333, 0.3574], ["C", 0.0, 0.3333, 0.3574], ["H", 0.1667, 0.6667, 0.3345], ["H", 0.3333, 0.0, 0.3345], ["H", 0.1667, 0.1667, 0.3345], ["H", 0.3333, 0.5, 0.3345], ["H", 0.5, 0.8333, 0.3345], ["H", 0.5, 0.3333, 0.3345], ["H", 0.6667, 0.6667, 0.3345], ["H", 0.8333, 0.0, 0.3345], ["H", 0.6667, 0.1667, 0.3345], ["H", 0.8333, 0.5, 0.3345], ["H", 0.0, 0.8333, 0.3345], ["H", 0.0, 0.3333, 0.3345], ["Si", 0.9977, 0.4999, 0.0002], ["Si", 0.1719, 0.8361, 0.999], ["Si", 0.0065, 0.0014, 0.998], ["Si", 0.1708, 0.3363, 0.9992], ["Si", 0.334, 0.6679, 0.9999], ["Si", 0.338, 0.1735, 0.9998], ["Si", 0.5006, 0.5027, 0.0018], ["Si", 0.6662, 0.8331, 0.9996], ["Si", 0.5037, 0.9998, 0.9997], ["Si", 0.6672, 0.3357, 0.0014], ["Si", 0.8358, 0.6677, 0.0006], ["Si", 0.8315, 0.1673, 0.9988], ["C", 0.1667, 0.6673, 0.0126], ["C", 0.3367, 0.0041, 0.0126], ["C", 0.1692, 0.1695, 0.0128], ["C", 0.3333, 0.5021, 0.0138], ["C", 0.5002, 0.8324, 0.0137], ["C", 0.5009, 0.3361, 0.0141], ["C", 0.6688, 0.6684, 0.0139], ["C", 0.8365, 0.0012, 0.0113], ["C", 0.6673, 0.1673, 0.0138], ["C", 0.835, 0.5018, 0.0142], ["C", 0.0041, 0.835, 0.0127], ["C", 0.0017, 0.3338, 0.0124], ["Si", 0.1665, 0.6669, 0.0536], ["Si", 0.3339, 0.0009, 0.0534], ["Si", 0.1668, 0.1671, 0.0535], ["Si", 0.333, 0.5004, 0.0541], ["Si", 0.5, 0.833, 0.0539], ["Si", 0.4998, 0.3334, 0.0543], ["Si", 0.6671, 0.6672, 0.0541], ["Si", 0.8341, 0.0003, 0.053], ["Si", 0.6667, 0.1664, 0.0538], ["Si", 0.8339, 0.5005, 0.0542], ["Si", 0.001, 0.8339, 0.0535], ["Si", 0.0002, 0.3331, 0.0534], ["C", 0.1667, 0.5, 0.0672], ["C", 0.3333, 0.8333, 0.0672], ["C", 0.1667, 1.0, 0.0672], ["C", 0.3333, 0.3333, 0.0672], ["C", 0.5, 0.6667, 0.0672], ["C", 0.5, 0.1667, 0.0672], ["C", 0.6667, 0.5, 0.0672], ["C", 0.8333, 0.8333, 0.0672], ["C", 0.6667, 1.0, 0.0672], ["C", 0.8333, 0.3333, 0.0672], ["C", 0.0, 0.6667, 0.0672], ["C", 0.0, 0.1667, 0.0672], ["Si", 0.1667, 0.5, 0.1078], ["Si", 0.3333, 0.8333, 0.1078], ["Si", 0.1667, 1.0, 0.1078], ["Si", 0.3333, 0.3333, 0.1078], ["Si", 0.5, 0.6667, 0.1078], ["Si", 0.5, 0.1667, 0.1078], ["Si", 0.6667, 0.5, 0.1078], ["Si", 0.8333, 0.8333, 0.1078], ["Si", 0.6667, 1.0, 0.1078], ["Si", 0.8333, 0.3333, 0.1078], ["Si", 0.0, 0.6667, 0.1078], ["Si", 0.0, 0.1667, 0.1078], ["C", 0.1667, 0.6667, 0.1213], ["C", 0.3333, 0.0, 0.1213], ["C", 0.1667, 0.1667, 0.1213], ["C", 0.3333, 0.5, 0.1213], ["C", 0.5, 0.8333, 0.1213], ["C", 0.5, 0.3333, 0.1213], ["C", 0.6667, 0.6667, 0.1213], ["C", 0.8333, 0.0, 0.1213], ["C", 0.6667, 0.1667, 0.1213], ["C", 0.8333, 0.5, 0.1213], ["C", 0.0, 0.8333, 0.1213], ["C", 0.0, 0.3333, 0.1213], ["Si", 0.1667, 0.6667, 0.1617], ["Si", 0.3333, 0.0, 0.1617], ["Si", 0.1667, 0.1667, 0.1617], ["Si", 0.3333, 0.5, 0.1617], ["Si", 0.5, 0.8333, 0.1617], ["Si", 0.5, 0.3333, 0.1617], ["Si", 0.6667, 0.6667, 0.1617], ["Si", 0.8333, 0.0, 0.1617], ["Si", 0.6667, 0.1667, 0.1617], ["Si", 0.8333, 0.5, 0.1617], ["Si", 0.0, 0.8333, 0.1617], ["Si", 0.0, 0.3333, 0.1617], ["C", 1.0, 0.5, 0.175], ["C", 0.1667, 0.8333, 0.175], ["C", 0.0, 0.0, 0.175], ["C", 0.1667, 0.3333, 0.175], ["C", 0.3333, 0.6667, 0.175], ["C", 0.3333, 0.1667, 0.175], ["C", 0.5, 0.5, 0.175], ["C", 0.6667, 0.8333, 0.175], ["C", 0.5, 1.0, 0.175], ["C", 0.6667, 0.3333, 0.175], ["C", 0.8333, 0.6667, 0.175], ["C", 0.8333, 0.1667, 0.175], ["Si", 1.0, 0.5, 0.2155], ["Si", 0.1667, 0.8333, 0.2155], ["Si", 0.0, 0.0, 0.2155], ["Si", 0.1667, 0.3333, 0.2155], ["Si", 0.3333, 0.6667, 0.2155], ["Si", 0.3333, 0.1667, 0.2155], ["Si", 0.5, 0.5, 0.2155], ["Si", 0.6667, 0.8333, 0.2155], ["Si", 0.5, 1.0, 0.2155], ["Si", 0.6667, 0.3333, 0.2155], ["Si", 0.8333, 0.6667, 0.2155], ["Si", 0.8333, 0.1667, 0.2155], ["C", 0.1667, 0.6667, 0.229], ["C", 0.3333, 0.0, 0.229], ["C", 0.1667, 0.1667, 0.229], ["C", 0.3333, 0.5, 0.229], ["C", 0.5, 0.8333, 0.229], ["C", 0.5, 0.3333, 0.229], ["C", 0.6667, 0.6667, 0.229], ["C", 0.8333, 0.0, 0.229], ["C", 0.6667, 0.1667, 0.229], ["C", 0.8333, 0.5, 0.229], ["C", 0.0, 0.8333, 0.229], ["C", 0.0, 0.3333, 0.229], ["H", 0.1667, 0.6667, 0.2519], ["H", 0.3333, 0.0, 0.2519], ["H", 0.1667, 0.1667, 0.2519], ["H", 0.3333, 0.5, 0.2519], ["H", 0.5, 0.8333, 0.2519], ["H", 0.5, 0.3333, 0.2519], ["H", 0.6667, 0.6667, 0.2519], ["H", 0.8333, 0.0, 0.2519], ["H", 0.6667, 0.1667, 0.2519], ["H", 0.8333, 0.5, 0.2519], ["H", 0.0, 0.8333, 0.2519], ["H", 0.0, 0.3333, 0.2519], ["O", 0.1637, 0.6576, 0.6671], ["Hf", 0.9746, 0.6518, 0.6495], ["O", 0.3089, 0.0181, 0.8648], ["O", 0.7672, 0.7509, 0.9062], ["O", 0.4922, 0.296, 0.7368], ["O", 0.3514, 0.5567, 0.8402], ["O", 0.1936, 0.1428, 0.8263], ["O", 0.6647, 0.3356, 0.619], ["O", 0.2599, 0.1948, 0.685], ["O", 0.1924, 0.848, 0.9636], ["O", 0.8123, 0.9543, 0.6812], ["O", 0.8557, 0.2151, 0.8354], ["O", 0.2606, 0.2922, 0.777], ["Hf", 0.3566, 0.3615, 0.9342], ["O", 0.1505, 0.307, 0.8624], ["Hf", 0.2348, 0.3542, 0.8202], ["O", 0.5185, 0.6307, 0.7765], ["O", 0.9095, 0.7538, 0.734], ["Hf", 0.9305, 0.4264, 0.8216], ["O", 0.49, 0.8177, 0.6742], ["O", 0.7017, 0.0881, 0.8838], ["Sc", 0.149, 0.4964, 0.9394], ["O", 0.6711, 0.2975, 0.9089], ["O", 0.4789, 0.9899, 0.6227], ["Hf", 0.8995, 0.1057, 0.6512], ["Hf", 0.3319, 0.8993, 0.8331], ["Hf", 0.7047, 0.2876, 0.6565], ["O", 0.3399, 0.1897, 0.9638], ["O", 0.8462, 0.6657, 0.621], ["O", 0.9416, 0.0465, 0.8797], ["O", 0.9641, 0.6084, 0.7944], ["Hf", 0.9208, 0.2246, 0.8773], ["Hf", 0.581, 0.3167, 0.8258], ["O", 0.5398, 0.103, 0.838], ["Hf", 0.969, 0.791, 0.811], ["O", 0.093, 0.6574, 0.7332], ["O", 0.55, 0.0746, 0.7223], ["Sc", 0.7316, 0.7495, 0.7625], ["O", 0.8179, 0.1787, 0.6209], ["Hf", 0.1202, 0.8293, 0.7149], ["O", 0.4728, 0.8411, 0.818], ["Hf", 0.5613, 0.6908, 0.8226], ["O", 0.8197, 0.1768, 0.9641], ["Hf", 0.6876, 0.523, 0.8817], ["O", 0.7108, 0.8997, 0.8377], ["O", 0.4827, 0.4349, 0.8141], ["O", 0.7719, 0.4793, 0.8421], ["Hf", 0.2273, 0.537, 0.8738], ["O", 0.0168, 0.455, 0.8626], ["Hf", 0.3922, 0.1488, 0.7066], ["O", 0.4628, 0.2071, 0.7874], ["Hf", 0.1441, 0.0735, 0.8704], ["O", 0.6619, 0.8274, 0.6218], ["O", 0.5207, 0.2708, 0.6717], ["Hf", 0.3358, 0.8495, 0.6513], ["O", 0.2169, 0.7189, 0.8554], ["O", 0.3443, 0.4925, 0.666], ["O", 0.6275, 0.6482, 0.8599], ["O", 0.8294, 0.6656, 0.9656], ["Hf", 0.6784, 0.6699, 0.9427], ["O", 0.3226, 0.6643, 0.9641], ["O", 0.0879, 0.9045, 0.9042], ["O", 0.8484, 0.4732, 0.6709], ["Hf", 0.6748, 0.0448, 0.818], ["Hf", 0.4814, 0.424, 0.7697], ["O", 0.3025, 0.9405, 0.6867], ["Hf", 0.1585, 0.4745, 0.6508], ["O", 0.2018, 0.6716, 0.9103], ["O", 0.9876, 0.0283, 0.6228], ["O", 0.1844, 0.3435, 0.6212], ["O", 0.339, 0.672, 0.6233], ["Hf", 0.6344, 0.9596, 0.7022], ["O", 0.6518, 0.6374, 0.6758], ["O", 0.0958, 0.4104, 0.8062], ["Sc", 0.7099, 0.8685, 0.8821], ["O", 0.231, 0.0162, 0.7387], ["Hf", 0.6276, 0.2043, 0.7591], ["O", 0.6983, 0.543, 0.7599], ["O", 0.014, 0.5047, 0.6217], ["O", 0.5074, 0.9819, 0.9654], ["O", 0.6557, 0.817, 0.9647], ["Sc", 0.8066, 0.7822, 0.698], ["Hf", 0.3651, 0.313, 0.652], ["O", 0.9856, 0.4889, 0.9644], ["O", 0.6651, 0.0537, 0.7762], ["O", 0.5242, 0.3104, 0.8672], ["Hf", 0.0718, 0.7314, 0.8854], ["O", 0.7207, 0.1238, 0.6735], ["Hf", 0.4067, 0.8374, 0.9342], ["O", 0.0261, 0.8412, 0.8515], ["O", 0.1664, 0.8216, 0.6233], ["O", 0.0363, 0.003, 0.9634], ["O", 0.8848, 0.5817, 0.8972], ["O", 0.285, 0.4737, 0.911], ["Hf", 0.8988, 0.5612, 0.7527], ["O", 0.1915, 0.3535, 0.9635], ["O", 0.9756, 0.3423, 0.9148], ["O", 0.251, 0.1816, 0.909], ["Hf", 0.1943, 0.0066, 0.9393], ["O", 0.5274, 0.8128, 0.9064], ["O", 0.5535, 0.4828, 0.9164], ["Hf", 0.8061, 0.3238, 0.9406], ["O", 0.6721, 0.3443, 0.967], ["O", 0.0247, 0.2928, 0.669], ["Hf", 0.5295, 0.132, 0.886], ["O", 0.806, 0.3586, 0.7419], ["O", 0.2098, 0.9041, 0.8022], ["Hf", 0.5334, 0.6715, 0.6499], ["O", 0.3287, 0.1757, 0.621], ["O", 0.0038, 0.9441, 0.7824], ["O", 0.4998, 0.5006, 0.6219], ["O", 0.4959, 0.504, 0.9666], ["O", 0.9926, 0.7951, 0.68], ["O", 0.762, 0.7321, 0.8051], ["Hf", 0.2167, 0.0808, 0.7817], ["O", 0.3878, 0.0021, 0.9169], ["O", 0.6877, 0.8377, 0.7279], ["O", 0.7357, 0.3105, 0.7991]]}, "structure_after_r2scan": {"lattice_angstrom": [[9.228, 5.328, 0.0], [-9.228, 5.328, 0.0], [0.0, 0.0, 46.729]], "sites_fractional": [["Si", 0.001, 0.4966, 0.5858], ["Si", 0.1655, 0.8313, 0.5875], ["Si", 0.9987, 0.0029, 0.5875], ["Si", 0.1664, 0.3328, 0.5849], ["Si", 0.3354, 0.6659, 0.5868], ["Si", 0.3329, 0.1698, 0.5875], ["Si", 0.5008, 0.4992, 0.5853], ["Si", 0.667, 0.8329, 0.5869], ["Si", 0.4964, 0.9978, 0.588], ["Si", 0.664, 0.333, 0.5856], ["Si", 0.8344, 0.6654, 0.5867], ["Si", 0.8293, 0.167, 0.5859], ["C", 0.1679, 0.6662, 0.5735], ["C", 0.3312, 0.0001, 0.5746], ["C", 0.1661, 0.1657, 0.5731], ["C", 0.3345, 0.5009, 0.5726], ["C", 0.5, 0.8335, 0.5737], ["C", 0.4988, 0.333, 0.5725], ["C", 0.6682, 0.667, 0.5733], ["C", 0.8316, 0.0005, 0.5735], ["C", 0.6624, 0.1645, 0.5733], ["C", 0.8341, 0.4987, 0.573], ["C", 0.0006, 0.835, 0.5743], ["C", 0.9978, 0.3307, 0.5724], ["Si", 0.1672, 0.6667, 0.5328], ["Si", 0.3327, 0.0, 0.5333], ["Si", 0.1666, 0.166, 0.5328], ["Si", 0.3337, 0.5006, 0.5324], ["Si", 0.4999, 0.8334, 0.533], ["Si", 0.4995, 0.3331, 0.5324], ["Si", 0.6671, 0.6668, 0.5327], ["Si", 0.8329, 0.0, 0.5328], ["Si", 0.6654, 0.1657, 0.5328], ["Si", 0.8335, 0.4997, 0.5326], ["Si", 0.0005, 0.834, 0.5332], ["Si", 0.9991, 0.3326, 0.5323], ["C", 0.1667, 0.5, 0.5192], ["C", 0.3333, 0.8333, 0.5192], ["C", 0.1667, 1.0, 0.5192], ["C", 0.3333, 0.3333, 0.5192], ["C", 0.5, 0.6667, 0.5192], ["C", 0.5, 0.1667, 0.5192], ["C", 0.6667, 0.5, 0.5192], ["C", 0.8333, 0.8333, 0.5192], ["C", 0.6667, 1.0, 0.5192], ["C", 0.8333, 0.3333, 0.5192], ["C", 0.0, 0.6667, 0.5192], ["C", 0.0, 0.1667, 0.5192], ["Si", 0.1667, 0.5, 0.4787], ["Si", 0.3333, 0.8333, 0.4787], ["Si", 0.1667, 1.0, 0.4787], ["Si", 0.3333, 0.3333, 0.4787], ["Si", 0.5, 0.6667, 0.4787], ["Si", 0.5, 0.1667, 0.4787], ["Si", 0.6667, 0.5, 0.4787], ["Si", 0.8333, 0.8333, 0.4787], ["Si", 0.6667, 1.0, 0.4787], ["Si", 0.8333, 0.3333, 0.4787], ["Si", 0.0, 0.6667, 0.4787], ["Si", 0.0, 0.1667, 0.4787], ["C", 0.1667, 0.6667, 0.4652], ["C", 0.3333, 0.0, 0.4652], ["C", 0.1667, 0.1667, 0.4652], ["C", 0.3333, 0.5, 0.4652], ["C", 0.5, 0.8333, 0.4652], ["C", 0.5, 0.3333, 0.4652], ["C", 0.6667, 0.6667, 0.4652], ["C", 0.8333, 0.0, 0.4652], ["C", 0.6667, 0.1667, 0.4652], ["C", 0.8333, 0.5, 0.4652], ["C", 0.0, 0.8333, 0.4652], ["C", 0.0, 0.3333, 0.4652], ["Si", 0.1667, 0.6667, 0.4248], ["Si", 0.3333, 0.0, 0.4248], ["Si", 0.1667, 0.1667, 0.4248], ["Si", 0.3333, 0.5, 0.4248], ["Si", 0.5, 0.8333, 0.4248], ["Si", 0.5, 0.3333, 0.4248], ["Si", 0.6667, 0.6667, 0.4248], ["Si", 0.8333, 0.0, 0.4248], ["Si", 0.6667, 0.1667, 0.4248], ["Si", 0.8333, 0.5, 0.4248], ["Si", 0.0, 0.8333, 0.4248], ["Si", 0.0, 0.3333, 0.4248], ["C", 1.0, 0.5, 0.4115], ["C", 0.1667, 0.8333, 0.4115], ["C", 0.0, 0.0, 0.4115], ["C", 0.1667, 0.3333, 0.4115], ["C", 0.3333, 0.6667, 0.4115], ["C", 0.3333, 0.1667, 0.4115], ["C", 0.5, 0.5, 0.4115], ["C", 0.6667, 0.8333, 0.4115], ["C", 0.5, 1.0, 0.4115], ["C", 0.6667, 0.3333, 0.4115], ["C", 0.8333, 0.6667, 0.4115], ["C", 0.8333, 0.1667, 0.4115], ["Si", 1.0, 0.5, 0.3709], ["Si", 0.1667, 0.8333, 0.3709], ["Si", 0.0, 0.0, 0.3709], ["Si", 0.1667, 0.3333, 0.3709], ["Si", 0.3333, 0.6667, 0.3709], ["Si", 0.3333, 0.1667, 0.3709], ["Si", 0.5, 0.5, 0.3709], ["Si", 0.6667, 0.8333, 0.3709], ["Si", 0.5, 1.0, 0.3709], ["Si", 0.6667, 0.3333, 0.3709], ["Si", 0.8333, 0.6667, 0.3709], ["Si", 0.8333, 0.1667, 0.3709], ["C", 0.1667, 0.6667, 0.3574], ["C", 0.3333, 0.0, 0.3574], ["C", 0.1667, 0.1667, 0.3574], ["C", 0.3333, 0.5, 0.3574], ["C", 0.5, 0.8333, 0.3574], ["C", 0.5, 0.3333, 0.3574], ["C", 0.6667, 0.6667, 0.3574], ["C", 0.8333, 0.0, 0.3574], ["C", 0.6667, 0.1667, 0.3574], ["C", 0.8333, 0.5, 0.3574], ["C", 0.0, 0.8333, 0.3574], ["C", 0.0, 0.3333, 0.3574], ["H", 0.1667, 0.6667, 0.3345], ["H", 0.3333, 0.0, 0.3345], ["H", 0.1667, 0.1667, 0.3345], ["H", 0.3333, 0.5, 0.3345], ["H", 0.5, 0.8333, 0.3345], ["H", 0.5, 0.3333, 0.3345], ["H", 0.6667, 0.6667, 0.3345], ["H", 0.8333, 0.0, 0.3345], ["H", 0.6667, 0.1667, 0.3345], ["H", 0.8333, 0.5, 0.3345], ["H", 0.0, 0.8333, 0.3345], ["H", 0.0, 0.3333, 0.3345], ["Si", 0.9984, 0.4988, 0.9995], ["Si", 0.1684, 0.8339, 0.0003], ["Si", 0.9997, 0.9988, 0.9992], ["Si", 0.1703, 0.333, 0.9994], ["Si", 0.3321, 0.6659, 0.0002], ["Si", 0.3345, 0.1671, 0.0003], ["Si", 0.4995, 0.5009, 0.001], ["Si", 0.6633, 0.8305, 0.0002], ["Si", 0.5032, 0.0006, 0.0008], ["Si", 0.6677, 0.3347, 0.9999], ["Si", 0.8326, 0.6675, 0.9999], ["Si", 0.8305, 0.1682, 0.9984], ["C", 0.1655, 0.6655, 0.0128], ["C", 0.3352, 0.0012, 0.0133], ["C", 0.1665, 0.1659, 0.013], ["C", 0.3329, 0.5005, 0.0136], ["C", 0.4983, 0.8313, 0.0139], ["C", 0.4999, 0.3337, 0.0131], ["C", 0.6662, 0.6664, 0.0139], ["C", 0.8323, 0.0001, 0.0116], ["C", 0.6671, 0.1682, 0.0138], ["C", 0.8345, 0.5015, 0.0132], ["C", 0.0005, 0.8334, 0.0132], ["C", 0.0016, 0.3327, 0.0122], ["Si", 0.1661, 0.6661, 0.0536], ["Si", 0.3338, 0.0006, 0.0538], ["Si", 0.1664, 0.1665, 0.0536], ["Si", 0.3331, 0.5003, 0.0539], ["Si", 0.4995, 0.8325, 0.054], ["Si", 0.5, 0.3331, 0.0538], ["Si", 0.6665, 0.6666, 0.054], ["Si", 0.8331, 0.0002, 0.0531], ["Si", 0.6669, 0.167, 0.0538], ["Si", 0.8338, 0.5003, 0.0536], ["Si", 0.9999, 0.8332, 0.0536], ["Si", 0.0002, 0.333, 0.0532], ["C", 0.1667, 0.5, 0.0672], ["C", 0.3333, 0.8333, 0.0672], ["C", 0.1667, 1.0, 0.0672], ["C", 0.3333, 0.3333, 0.0672], ["C", 0.5, 0.6667, 0.0672], ["C", 0.5, 0.1667, 0.0672], ["C", 0.6667, 0.5, 0.0672], ["C", 0.8333, 0.8333, 0.0672], ["C", 0.6667, 1.0, 0.0672], ["C", 0.8333, 0.3333, 0.0672], ["C", 0.0, 0.6667, 0.0672], ["C", 0.0, 0.1667, 0.0672], ["Si", 0.1667, 0.5, 0.1078], ["Si", 0.3333, 0.8333, 0.1078], ["Si", 0.1667, 1.0, 0.1078], ["Si", 0.3333, 0.3333, 0.1078], ["Si", 0.5, 0.6667, 0.1078], ["Si", 0.5, 0.1667, 0.1078], ["Si", 0.6667, 0.5, 0.1078], ["Si", 0.8333, 0.8333, 0.1078], ["Si", 0.6667, 1.0, 0.1078], ["Si", 0.8333, 0.3333, 0.1078], ["Si", 0.0, 0.6667, 0.1078], ["Si", 0.0, 0.1667, 0.1078], ["C", 0.1667, 0.6667, 0.1213], ["C", 0.3333, 0.0, 0.1213], ["C", 0.1667, 0.1667, 0.1213], ["C", 0.3333, 0.5, 0.1213], ["C", 0.5, 0.8333, 0.1213], ["C", 0.5, 0.3333, 0.1213], ["C", 0.6667, 0.6667, 0.1213], ["C", 0.8333, 0.0, 0.1213], ["C", 0.6667, 0.1667, 0.1213], ["C", 0.8333, 0.5, 0.1213], ["C", 0.0, 0.8333, 0.1213], ["C", 0.0, 0.3333, 0.1213], ["Si", 0.1667, 0.6667, 0.1617], ["Si", 0.3333, 0.0, 0.1617], ["Si", 0.1667, 0.1667, 0.1617], ["Si", 0.3333, 0.5, 0.1617], ["Si", 0.5, 0.8333, 0.1617], ["Si", 0.5, 0.3333, 0.1617], ["Si", 0.6667, 0.6667, 0.1617], ["Si", 0.8333, 0.0, 0.1617], ["Si", 0.6667, 0.1667, 0.1617], ["Si", 0.8333, 0.5, 0.1617], ["Si", 0.0, 0.8333, 0.1617], ["Si", 0.0, 0.3333, 0.1617], ["C", 1.0, 0.5, 0.175], ["C", 0.1667, 0.8333, 0.175], ["C", 0.0, 0.0, 0.175], ["C", 0.1667, 0.3333, 0.175], ["C", 0.3333, 0.6667, 0.175], ["C", 0.3333, 0.1667, 0.175], ["C", 0.5, 0.5, 0.175], ["C", 0.6667, 0.8333, 0.175], ["C", 0.5, 1.0, 0.175], ["C", 0.6667, 0.3333, 0.175], ["C", 0.8333, 0.6667, 0.175], ["C", 0.8333, 0.1667, 0.175], ["Si", 1.0, 0.5, 0.2155], ["Si", 0.1667, 0.8333, 0.2155], ["Si", 0.0, 0.0, 0.2155], ["Si", 0.1667, 0.3333, 0.2155], ["Si", 0.3333, 0.6667, 0.2155], ["Si", 0.3333, 0.1667, 0.2155], ["Si", 0.5, 0.5, 0.2155], ["Si", 0.6667, 0.8333, 0.2155], ["Si", 0.5, 1.0, 0.2155], ["Si", 0.6667, 0.3333, 0.2155], ["Si", 0.8333, 0.6667, 0.2155], ["Si", 0.8333, 0.1667, 0.2155], ["C", 0.1667, 0.6667, 0.229], ["C", 0.3333, 0.0, 0.229], ["C", 0.1667, 0.1667, 0.229], ["C", 0.3333, 0.5, 0.229], ["C", 0.5, 0.8333, 0.229], ["C", 0.5, 0.3333, 0.229], ["C", 0.6667, 0.6667, 0.229], ["C", 0.8333, 0.0, 0.229], ["C", 0.6667, 0.1667, 0.229], ["C", 0.8333, 0.5, 0.229], ["C", 0.0, 0.8333, 0.229], ["C", 0.0, 0.3333, 0.229], ["H", 0.1667, 0.6667, 0.2519], ["H", 0.3333, 0.0, 0.2519], ["H", 0.1667, 0.1667, 0.2519], ["H", 0.3333, 0.5, 0.2519], ["H", 0.5, 0.8333, 0.2519], ["H", 0.5, 0.3333, 0.2519], ["H", 0.6667, 0.6667, 0.2519], ["H", 0.8333, 0.0, 0.2519], ["H", 0.6667, 0.1667, 0.2519], ["H", 0.8333, 0.5, 0.2519], ["H", 0.0, 0.8333, 0.2519], ["H", 0.0, 0.3333, 0.2519], ["O", 0.1622, 0.6409, 0.6663], ["Hf", 0.9742, 0.6334, 0.6483], ["O", 0.3079, 0.9784, 0.8655], ["O", 0.7886, 0.6967, 0.9038], ["O", 0.497, 0.2622, 0.7378], ["O", 0.351, 0.5194, 0.8409], ["O", 0.1956, 0.1078, 0.8271], ["O", 0.6563, 0.3297, 0.6205], ["O", 0.2993, 0.2083, 0.6857], ["O", 0.1797, 0.8453, 0.9653], ["O", 0.7963, 0.9063, 0.6786], ["O", 0.8571, 0.1753, 0.8352], ["O", 0.2599, 0.2563, 0.7777], ["Hf", 0.3568, 0.3397, 0.9347], ["O", 0.1478, 0.2693, 0.8628], ["Hf", 0.2346, 0.318, 0.8208], ["O", 0.5204, 0.5967, 0.777], ["O", 0.9019, 0.7185, 0.7338], ["Hf", 0.929, 0.3866, 0.8218], ["O", 0.4835, 0.7977, 0.6747], ["O", 0.7028, 0.0477, 0.8815], ["Sc", 0.1547, 0.4823, 0.9387], ["O", 0.6713, 0.2681, 0.9066], ["O", 0.4803, 0.9841, 0.6233], ["Hf", 0.89, 0.0744, 0.6508], ["Hf", 0.3267, 0.8587, 0.8338], ["Hf", 0.7229, 0.2635, 0.6537], ["O", 0.328, 0.1682, 0.9642], ["O", 0.846, 0.6591, 0.6214], ["O", 0.9467, 0.0086, 0.8807], ["O", 0.9629, 0.5717, 0.7944], ["Hf", 0.9209, 0.1871, 0.8781], ["Hf", 0.5795, 0.283, 0.8262], ["O", 0.5379, 0.0672, 0.8374], ["Hf", 0.9704, 0.7544, 0.8117], ["O", 0.0907, 0.63, 0.7329], ["O", 0.5499, 0.0389, 0.7238], ["Sc", 0.7349, 0.7172, 0.7626], ["O", 0.8174, 0.1702, 0.6217], ["Hf", 0.1145, 0.8007, 0.7145], ["O", 0.4721, 0.8014, 0.8215], ["Hf", 0.5621, 0.6478, 0.8232], ["O", 0.8227, 0.1824, 0.9638], ["Hf", 0.6921, 0.4755, 0.8841], ["O", 0.7187, 0.8578, 0.8365], ["O", 0.4843, 0.4025, 0.814], ["O", 0.7735, 0.4378, 0.8445], ["Hf", 0.2167, 0.4985, 0.8735], ["O", 0.0064, 0.4088, 0.8627], ["Hf", 0.399, 0.1237, 0.7061], ["O", 0.4604, 0.1717, 0.7879], ["Hf", 0.1515, 0.0426, 0.871], ["O", 0.6647, 0.8262, 0.6221], ["O", 0.5433, 0.2377, 0.6732], ["Hf", 0.3326, 0.8332, 0.6504], ["O", 0.195, 0.6744, 0.8534], ["O", 0.3458, 0.4763, 0.6643], ["O", 0.6318, 0.6043, 0.8599], ["O", 0.8201, 0.6715, 0.9652], ["Hf", 0.6674, 0.657, 0.9387], ["O", 0.3268, 0.6637, 0.9639], ["O", 0.0984, 0.8743, 0.9057], ["O", 0.8531, 0.4508, 0.6697], ["Hf", 0.6737, 0.0034, 0.8196], ["Hf", 0.4797, 0.3892, 0.7696], ["O", 0.2956, 0.9184, 0.6866], ["Hf", 0.1543, 0.4486, 0.6516], ["O", 0.1939, 0.6279, 0.9065], ["O", 0.9887, 0.0159, 0.6223], ["O", 0.1671, 0.3403, 0.6192], ["O", 0.344, 0.667, 0.6232], ["Hf", 0.6335, 0.9295, 0.7025], ["O", 0.6293, 0.5872, 0.6739], ["O", 0.097, 0.3746, 0.8067], ["Sc", 0.7366, 0.8196, 0.8796], ["O", 0.2266, 0.9868, 0.7386], ["Hf", 0.6278, 0.1696, 0.7602], ["O", 0.6973, 0.5078, 0.7598], ["O", 0.0102, 0.4922, 0.6212], ["O", 0.5114, 0.9902, 0.9664], ["O", 0.6434, 0.8124, 0.965], ["Sc", 0.7898, 0.7354, 0.697], ["Hf", 0.4246, 0.3268, 0.654], ["O", 0.9964, 0.4897, 0.9636], ["O", 0.6625, 0.0169, 0.778], ["O", 0.5149, 0.2729, 0.8666], ["Hf", 0.064, 0.6927, 0.8873], ["O", 0.7211, 0.0943, 0.6743], ["Hf", 0.4793, 0.8344, 0.9397], ["O", 0.017, 0.8027, 0.8527], ["O", 0.1652, 0.8124, 0.6234], ["O", 0.0124, 0.9972, 0.9639], ["O", 0.8894, 0.5264, 0.9035], ["O", 0.2883, 0.4491, 0.9108], ["Hf", 0.8982, 0.5271, 0.7527], ["O", 0.1949, 0.344, 0.9639], ["O", 0.9784, 0.3104, 0.9151], ["O", 0.2497, 0.1545, 0.9098], ["Hf", 0.1617, 0.9869, 0.9418], ["O", 0.5868, 0.7668, 0.9128], ["O", 0.5544, 0.4533, 0.9171], ["Hf", 0.8176, 0.3319, 0.9383], ["O", 0.678, 0.3424, 0.9653], ["O", 0.0178, 0.2617, 0.6689], ["Hf", 0.5353, 0.0932, 0.8842], ["O", 0.8084, 0.3235, 0.7431], ["O", 0.2104, 0.87, 0.8024], ["Hf", 0.5324, 0.6632, 0.6492], ["O", 0.3393, 0.1884, 0.6224], ["O", 0.0022, 0.9076, 0.7832], ["O", 0.5032, 0.5008, 0.6207], ["O", 0.4958, 0.5008, 0.9655], ["O", 0.984, 0.768, 0.6803], ["O", 0.7632, 0.6877, 0.805], ["Hf", 0.2156, 0.0448, 0.7814], ["O", 0.4297, 0.9404, 0.912], ["O", 0.6857, 0.8019, 0.7273], ["O", 0.7346, 0.2779, 0.7996]]}, "definitions": "The barrier for holes is the channel's valence edge less the insulator's, and that for electrons is the insulator's conduction edge less the channel's. By our own rule, the glass's valence edge passes over one filled level for every 20 anions, which in oxides usually puts it 0.2 to 0.7 eV under the highest, and with nitrogen can put it further. Its conduction edge passes over up to as many empty levels that are spread over fewer than ten atoms.", "run_times": ["r²SCAN and HSE06 on the channel's crystal (8 atoms): 8 s on 16 vCPUs (Intel Xeon).", "melt, quench and vibrations of the glass with PET-MAD, 6 runs (106 atoms): 2,211 to 2,326 s each on 4 vCPUs (AMD EPYC).", "r²SCAN relaxation of the glass in the DFT code, 6 runs (106 atoms): 157 to 809 s each on 16 vCPUs (AMD EPYC, Intel Xeon).", "levels of the glass in the DFT code, once with HSE06 and twice with dielectric-dependent PBE0, 6 runs (106 atoms): 526 to 819 s each on 16 vCPUs (AMD EPYC, Intel Xeon).", "melt and quench of the insulator on the channel with PET-MAD, 10 runs (286 atoms): 603 to 2,320 s each on 16 vCPUs (AMD EPYC, Intel Xeon).", "r²SCAN relaxation of the stack in the DFT code, 10 runs (382 atoms): 383 to 850 s each on 16 vCPUs (AMD EPYC, Intel Xeon)."]}